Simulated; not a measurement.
{"formula": "Eu(BH4)2", "space_group": "Pbcn", "property": "relaxed structure and formation energy", "method": {"name": "r²SCAN", "program": "dft", "known_error": "On compounds other than oxides and halides in our tests, it missed measured formation enthalpies by 0.06 eV per atom and volumes by 1.6% on average. Its competing phases and elements may have used any of our builds. Put on one zero, their energies agreed within 0.13 meV per atom in nine of ten, but about one magnetic run in fifty ended in another state."}, "notes": ["The hull is built from a list of measured and predicted phases of these elements, in the same method. Most of those were relaxed by a learned potential and then loosely by DFT, which in a few left the potential's cell as it was.", "The formation energy leaves out zero-point energy, which matters with so much hydrogen.", "A label such as H1 counts that element's sites, in the structure's order.", "r²SCAN can make the volume of a compound of divalent Eu 5% too small.", "r²SCAN can choose the wrong magnetic order, or give one to a crystal that really has none."], "values": {"formation_energy_eV_per_atom": -0.403, "energy_above_hull_meV_per_atom": 6, "cohesive_energy_eV_per_atom": 3.43, "band_gap_eV": 1.51, "gap_is_direct": false, "least_direct_gap_eV": 1.6, "density_g_per_cm3": 2.87, "volume_Å3_per_atom": 9.55, "magnetic_order": "ferromagnetic", "kind_of_order_is_decided_in_this_method": true, "net_moment_μB_per_formula_unit": 7.0, "dimensions_of_bonding": 3, "is_polar": false, "nearest_neighbours_Å": {"B–H": 1.22, "Eu–H": 2.46}, "neighbours": {"Eu": "12 H at 2.46 to 2.84 Å", "B": "4 H (3 at 1.22 and 1 at 1.23 Å)", "H1": "1 B at 1.22 Å and 2 Eu at 2.74 and 2.84 Å", "H2": "1 B at 1.22 Å and 1 Eu at 2.49 Å", "H3": "1 B at 1.22 Å and 1 Eu at 2.46 Å", "H4": "1 B at 1.23 Å and 2 Eu at 2.50 and 2.57 Å"}, "shortest_distances_of_other_pairs_Å": {"Eu–B": 2.84}, "lowest_mixture_of_other_formulas": [{"formula": "EuB2H6", "space_group": "C2/m", "share_of_atoms": 0.818, "formation_energy_eV_per_atom": -0.425, "structure_is_from": "Alexandria"}, {"formula": "H2", "share_of_atoms": 0.182}], "energy_above_that_mixture_meV_per_atom": -56}, "structure": {"cell": {"a": 6.654, "b": 8.569, "c": 7.368}, "sites": [["Eu", "4c", 0, 0.1362, 0.25], ["B", "8d", 0.2546, 0.4009, 0.0938], ["H", "8d", 0.1662, 0.319, 0.985], ["H", "8d", 0.2843, -0.0372, 0.5622], ["H", "8d", 0.2094, 0.3734, 0.2509], ["H", "8d", 0.0637, 0.1228, 0.5838]], "relaxed_in": "r²SCAN", "before_relaxation": {"source": "a calculated one from the Materials Project", "space_group": "Pbcn", "cell": {"a": 6.98, "b": 8.213, "c": 7.485}, "sites": [["Eu", "4c", 0, 0.1752, 0.25], ["B", "8d", 0.2453, 0.3819, 0.0736], ["H", "8d", 0.1384, 0.322, 0.9611], ["H", "8d", 0.141, 0.0262, 0.4997], ["H", "8d", 0.1491, 0.4632, 0.1776], ["H", "8d", 0.1669, 0.2254, 0.6528]]}}, "notes_on_the_results": {"notes": ["DFT reaches this structure both by itself and after a learned potential has taken the relaxation's first steps. No distortion of lower symmetry was looked for, except any that an order of spins or orbitals brings, so the crystal may be unstable against one.", "Through its 12 H, Eu shares edges with 2 Eu and 6 B, and corners with 4 Eu. Through its 4 H, B shares edges with 3 Eu.", "The formation energy is relative to distorted bcc Eu (antiferromagnetic in r²SCAN), α-rhombohedral B and H₂ molecules.", "The crystal lies 6 meV per atom above another structure of this formula, one built by analogy with a form of CaB₂H₈, in space group C2/c. That structure has a formation energy of −0.409 eV per atom and 10.3 Å³ per atom, and is listed with 22 atoms in its primitive cell. On its own mesh of k-points, that structure's gap is 1.3 eV in r²SCAN (a full calculation may find another magnetic order, and a gap that differs by about 1 eV).", "The band gap is indirect, from Γ to the zone-boundary point k = (0, 0, 0.5). Both edges of the gap belong to the majority spin. The least direct gap within one spin lies at the zone-boundary point k = (0, 0, 0.5). r²SCAN puts europium's filled 4f states too high, so the real gap may be much wider than r²SCAN's. Here k is in the reciprocal axes of the conventional cell."]}, "run_times": {"relaxation_and_ground_state": ["The learned potential PET-OMat, first guess at the structure, which DFT may not use (44 atoms): 17 s on 4 vCPUs (AMD EPYC).", "r²SCAN single point, 20 runs (spin-polarised): from 7 s (44 atoms, 36 k-points, light settings) to 43 s (88 atoms, 48 k-points) on 16 vCPUs (AMD EPYC), summing to 5.2 min.", "r²SCAN relaxation, 2 runs (44 atoms, spin-polarised): 28 s (24 k-points, 10 steps) and 28 s (3×3×3 k-mesh, 13 steps) on 16 vCPUs (AMD EPYC).", "r²SCAN single point with band energies, 2 runs (44 atoms, 96 k-points, spin-polarised): 18 s (bands at 22 k-points) and 36 s (bands at 52 k-points) on 16 vCPUs (AMD EPYC).", "Together these used 1.9 vCPU-hours."]}}